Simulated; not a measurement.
{"formula": "BaS", "space_group": "Fm-3m", "property": "the elastic constants, and the bulk, shear and Young's moduli", "method": {"name": "small strains, starting from the crystal as relaxed in LDA", "program": "our DFT code", "run_in": "LDA", "as_run": ["Our DFT code strained the relaxed crystal, in LDA."], "in_general": "The cell is strained slightly along each independent direction, its atoms are relaxed, and the elastic constants are read from the stresses, in the ground state's own method and magnetic order. The moduli are Hill's means for a dense polycrystal at 0 K. They say how a perfect crystal gives at first, and nothing of when it yields or breaks. Our DFT code, VASP or ABINIT gives the forces and stresses, and our own scripts fit the constants to them. Outside our DFT code they also relax the atoms, and they correct VASP's stress for its cutoff."}, "notes": ["Our DFT code strained the relaxed crystal, in LDA."], "structure": {"cell": {"a": 6.273}, "sites": [["Ba", "4a", 0, 0, 0], ["S", "4b", 0.5, 0.5, 0.5]], "relaxed_in": "LDA", "starting_structure": "a measured one from the Crystallography Open Database"}, "values": {"bulk_modulus_in_GPa": 51, "shear_modulus_in_GPa": 27, "Young's_modulus_in_GPa": 70}, "notes_on_the_results": {"notes": ["Elastic constants in GPa (atoms relaxed under strains of about 1%): C₁₁ = 116, C₁₂ = 18.2, C₄₄ = 18.3.", "A polycrystal, by Hill's mean: bulk modulus 50.8 GPa, shear modulus 27.5 GPa, Young's modulus 69.8 GPa, Poisson's ratio 0.27."]}, "run_times": {"this_calculation": ["Our DFT code, LDA relaxation in a fixed cell for the elastic constants, 2 runs (2 atoms, 7×7×7 k-mesh, 1 step): 2 to 4 s each on 4 vCPUs (Intel Xeon)."]}}